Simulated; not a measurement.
{"formula": "BaMgVF7", "space_group": "P2_1/c", "property": "band gap and magnetic moments under pressure", "method": {"name": "r²SCAN+U (U = 1 eV on V), from cells of slightly less and more volume with the shape and atoms relaxed, at 0 K", "program": "dft", "known_error": "In our tests of r²SCAN on nine mostly stiff crystals without moments, the gap's dE/d ln V was on average 1.0 eV from the measured one and its dE/dP 7 meV per GPa, though a soft crystal's error per GPa can be many times that, and those tests say nothing of a magnet's slopes."}, "notes": ["The remaining notes are on the crystal's structure and ground state.", "In our tests on five chlorides and bromides, the gap in r²SCAN with a U was up to 1.5 eV too narrow. We have tested no fluoride, whose gap may be several eV too narrow.", "r²SCAN+U can choose the wrong magnetic order, or give one to a crystal that really has none."], "caution": "Some of these results are doubtful; see the notes after them.", "structure": {"cell": {"a": 5.581, "b": 9.825, "c": 9.559, "beta": 93.16}, "sites": [["Ba", "4e", 0.2331, 0.1801, 0.0006], ["Mg", "4e", 0.1926, 0.6044, 0.8108], ["V", "4e", 0.3058, 0.613, 0.1876], ["F", "4e", 0.0214, 0.7175, 0.2524], ["F", "4e", 0.1121, 0.5405, 0.6269], ["F", "4e", 0.1303, 0.047, 0.6303], ["F", "4e", 0.241, 0.6907, 0.0015], ["F", "4e", 0.3804, 0.0512, 0.3746], ["F", "4e", 0.3864, 0.5454, 0.3678], ["F", "4e", 0.4704, 0.719, 0.7453]], "relaxed_in": "r²SCAN+U (U = 1 eV on V)", "starting_structure": "a calculated one from the Materials Project"}, "values": {"gap_slope_with_pressure_meV_per_GPa": -6.3, "gap_slope_with_log_volume_eV": 0.39, "least_direct_gap_slope_with_log_volume_eV": 0.39, "log_moment_slope_with_log_volume": 0.02, "hydrostatic_bulk_modulus_GPa": 62.1}, "ground_state": {"method": "r²SCAN+U", "program": "dft", "energy_above_hull_meV_per_atom": 8, "band_gap_eV": 1.83, "magnetic_order": "ferromagnetic", "kind_of_order_is_decided_in_this_method": false}, "notes_on_the_results": {"notes": ["With 2% less and more volume (steps of 0.02 in ln V), and the shape and atoms relaxed, in the same magnetic order, the pressure changes by +1.32 and −1.16 GPa, which is a bulk modulus of 62.1 GPa. Each 1% of volume changes a by 0.40%, b by 0.33% and c by 0.27%, and the angles too.", "The r²SCAN+U gap changes by −8 meV when squeezed and by +8 meV when stretched, so dE/d ln V is 0.39 eV and dE/dP is −6.3 meV per GPa.", "The gap stays direct, so the least direct gap has nearly the same slope.", "The integral of the spin density's size, which is 0.21 μB per atom, changes by −0.04% when squeezed and by +0.04% when stretched, so d ln m/d ln V is 0.02. The net moment doesn't change.", "A slope of under 1 eV in the volume is within the method's error, so even its sign is unsure.", "The remaining notes are on the crystal's structure and ground state.", "The magnetic order is undecided, since the lowest states are too close to rank with confidence."]}, "run_times": {"this_property": ["r²SCAN+U relaxation in a fixed cell, 9 runs (40 atoms, 84 k-points, spin-polarised): from 91 s (2 steps) to 3.9 min (5 steps) on 16 vCPUs (AMD EPYC), summing to 24 min.", "r²SCAN+U single point with band energies, 3 runs (40 atoms, 84 k-points, spin-polarised): from 89 s to 2.0 min (both of those: bands at 75 k-points) on 16 vCPUs (AMD EPYC), summing to 5.2 min.", "Together these used 7.7 vCPU-hours."]}}